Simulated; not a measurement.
{"formula": "BaMgMnTe3", "space_group": "Cmcm", "property": "electronic permittivity and Born charges", "method": {"name": "HSE06 perturbation theory, with the ions held, on the structure from r²SCAN+rVV10, in its magnetic order and averaged over that order's domains", "program": "dft", "known_error": "In our tests of HSE06 on 15 magnetic insulators, beside four in which it gave no value or didn't finish, the electronic permittivity was typically 6% from the measured one, and no crystal's mean error was much over 10%, except in two compounds of Eu, whose values were 20 and 51% too high."}, "notes": ["The indices and the reflectance, at normal incidence, hold well below the gap and above the vibrations, and the polarisability is by Clausius and Mossotti's relation. A single permittivity is a mean over directions, and the single index and the reflectance follow from the mean electronic permittivity. The principal indices are listed lowest first, and the birefringence is their spread.", "Tensors have x along a and y in the plane of a and b, and a Born tensor is that of the atom at its site's listed position, with a row for each direction of the field. An element's sites are numbered in the structure's order.", "The structure's stability wasn't tested in HSE06.", "The values leave out spin–orbit coupling.", "The remaining notes are on the crystal's structure and ground state.", "Without a U, the gap in r²SCAN+rVV10 of a compound with moments on an open d shell can be several times too narrow.", "With spin–orbit coupling a gap in r²SCAN+rVV10 is usually too narrow, so it needn't be nearer the real one than the gap without.", "r²SCAN+rVV10 can choose the wrong magnetic order, or give one to a crystal that really has none."], "caution": "Some of these results are doubtful; see the notes after them.", "structure": {"cell": {"a": 4.47, "b": 14.937, "c": 11.098}, "sites": [["Ba", "4c", 0, 0.2454, 0.25], ["Mg", "4a", 0, 0, 0], ["Mn", "4c", 0, 0.5301, 0.25], ["Te", "4c", 0, 0.9273, 0.25], ["Te", "8f", 0, 0.3665, 0.5525]], "relaxed_in": "r²SCAN+rVV10", "starting_structure": "a calculated one from the Open Quantum Materials Database"}, "values": {"electronic_permittivity": 6.95, "refractive_index": 2.64, "principal_refractive_indices": [2.567, 2.646, 2.692], "birefringence": 0.125, "reflectance_below_the_gap": 0.202, "electronic_polarisability_Å3_per_formula_unit": 29.4, "electronic_permittivity_tensor": [[7.0, 0, 0], [0, 6.59, 0], [0, 0, 7.25]], "born_charges_e": [{"site": "Ba", "mean": 2.86, "tensor": [[2.64, 0, 0], [0, 3.26, 0], [0, 0, 2.68]]}, {"site": "Mg", "mean": 2.44, "tensor": [[2.73, 0, 0], [0, 1.92, 0.21], [0, 0.23, 2.65]]}, {"site": "Mn", "mean": 1.71, "tensor": [[1.82, 0, 0], [0, 1.24, 0], [0, 0, 2.08]]}, {"site": "Te1", "mean": -2.28, "tensor": [[-2.65, 0, 0], [0, -2.11, 0], [0, 0, -2.09]]}, {"site": "Te2", "mean": -2.36, "tensor": [[-2.27, 0, 0], [0, -2.15, 0.06], [0, 0.02, -2.66]]}]}, "ground_state": {"method": "r²SCAN+rVV10", "program": "dft", "energy_above_hull_meV_per_atom": 23, "magnetic_order": "antiferromagnetic"}, "notes_on_the_results": {"notes": ["Those differ slightly, which adds to the error of any difference between the runs, and can by itself fail a check.", "The field's first k-mesh was too coarse, so HSE06's response is from a finer one.", "The remaining notes are on the crystal's structure and ground state.", "The ground state's band edges weren't searched for again with spin–orbit coupling, so its gap with that may be too wide."]}, "run_times": {"this_property": ["HSE06 single point (24 atoms, 6 k-points, spin-polarised): 33 s on 16 vCPUs (AMD EPYC).", "HSE06 DFPT permittivity and Born charges with their ground state (24 atoms, 6 k-points, spin-polarised): 66 min on 32 vCPUs (Intel Xeon).", "PBEsol+U single point (24 atoms, 12 k-points, spin-polarised): 26 s on 4 vCPUs (AMD EPYC).", "PBEsol+U single point (24 atoms, 60 k-points, spin-polarised): 23 s on 16 vCPUs (Intel Xeon).", "PBEsol+U single point with band energies, 2 runs (24 atoms, 60 k-points, spin-polarised): 26 s (bands at 26 k-points) and 1.8 min (bands at 63 k-points) on 16 vCPUs.", "PBEsol+U DFPT permittivity and Born charges with their ground state (24 atoms, 6 k-points, spin-polarised): 5.7 min on 16 vCPUs (Intel Xeon).", "PBEsol+U DFPT permittivity and Born charges with their ground state (24 atoms, 24 k-points, further k-points of its own for the field's response, spin-polarised): 4.3 min on 16 vCPUs (AMD EPYC).", "HSE06 DFPT permittivity and Born charges with their ground state (24 atoms, 24 k-points, further k-points of its own for the field's response, spin-polarised): 38 min on 32 vCPUs (AMD EPYC).", "Together these used 59 vCPU-hours."]}}